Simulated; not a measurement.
{"step": "AlCl3* → AlCl2* + Cl*", "covered_by": "I*, 6 in the cell, or 5.2 a nm²", "face": "Al₃Sc(111)", "about": "Part of a network of reactions for the thermal atomic layer deposition of Al3Sc on itself. The slab was cut from the crystal at rev-vdW-DF2's lattice (a = 4.094 Å), and is 7.3 Å thick, with its lowest 50% of atoms held and Al and Sc outermost. In rev-vdW-DF2 it had the lowest surface energy of 9 endings of 5 low-index faces that aren't polar, each in its smallest cell, at chemical potentials midway between those of the film's equilibria with its two neighbouring solids. In rev-vdW-DF2's tests of this slab with Cl, CO and an adatom, a finer k-mesh than the energies' moved an energy of adsorption by up to 0.03 eV (2.3%), a wider cell (where the site was the same) by 0.04 eV (2.8%), and more held layers by 0.11 eV (7.6%), where the percentages are of those energies' mean size.", "method": "Plane-wave PAW DFT in our DFT code. rev-vdW-DF2 made the structures and vibrations, from starts that learned potentials proposed, and r²SCAN+rVV10, optB88-vdW and RPBE are single points on those structures. optB88-vdW is close kin to rev-vdW-DF2, so their agreement shows little. RPBE has no dispersion, so it binds large fragments too weakly, to the slab and to each other. A star marks what is adsorbed. Energies are electronic, with no zero-point energy unless they say so. PET-MAD ran with D3 dispersion. The slab is Al48Sc16, with its lowest 32 atoms held, in a cell of 1.16 nm² by 25 Å, with a dipole correction. Its k-mesh is 2×2 shifted for structures and 3×3 shifted for energies, which are extrapolated from a Gaussian smearing of 0.2 eV. Each energy had a search for lower electronic states. rev-vdW-DF2's also tested for a magnet, and the other methods have spin only where it found one. In a bond or a structure the slab's atoms are marked (s) and the layer's (l), and z is from the slab's highest atom under the layer alone. Atoms count as bonded within 1.22 times the sum of their covalent radii plus 0.1 Å, and hollows of different stacking aren't told apart. Wavenumbers are with the slab held still, so by the reduced mass the stretch of a bond to one of its atoms is too low, by up to about half where that atom is much the lighter. The layer is held still too, so the stretch of a heavy atom's bond to one of its light atoms can be several times too low. The layer's copies are spectators, and whatever the equation names is added to them. Every structure has that same count, which stay whole on the slab but are arranged anew, and its energy is taken against the layer alone, as its own search arranged it, which needn't be the lowest way. What is added can squeeze the spectators into the rest of a small cell, which can cost more than on a wide face at this coverage. Only a metal atom that is added, bare or in a complex, may bond to spectators, and not if one of its ligands is their like. Any other bond to one counts as another species, and so as another step. Whether such a layer would form, or last at a process's temperature, isn't tested here. Each reactant and product is at its lowest found, in a cell of its own with the whole layer. But AlCl3* was sought by landing the free molecule, so a lower form may lie behind a barrier. A path may pass through such a form, and the values still count from the given one.", "the_layer_alone_in_rev-vdW-DF2": {"copies_by_their_bonds": {"I to 2 Al and 1 Sc": 4, "I to 1 Al and 1 Sc": 2}}, "search": "The learned potential PET-MAD began 18 scans and 40 guesses with the bonds half made, tried tops in 64 further arrangements of the spectators, and refined the lowest. DFT tried 3 of its lowest paths, and a lower one may exist. Moves between sites, of the spectators too, are taken to be faster than the step.", "known_errors": ["Against 15 barriers of small molecules on Ru, Rh, Ir and NiAl, derived from measurements (three are those of functionals that match molecular beams, one of them RPBE), the mean absolute error was 0.41 eV (46% of the mean size) in rev-vdW-DF2, 0.50 (55%) in r²SCAN+rVV10, 0.35 (39%) in optB88-vdW and 0.16 (18%) in RPBE. On average rev-vdW-DF2 put the 7 from the gas 0.56 eV (77%) too low, the 5 splittings on the surface 0.29 eV (31%) too low and the 3 recombinations 0.28 eV (22%) too high. In rev-vdW-DF2, 29 differences between them of over 0.2 eV (0.87 on average) were 58% off, and 86% had the right sign. So rev-vdW-DF2 missed our pass mark (0.2 eV and 25%, with differences under 50% off and 85% right in sign). RPBE met it. Trends between faces are barely tested. No measured case had a halogen, a precursor or a large ligand, or was on Mo or a silicide.", "In all 26 whole reactions that were checked against tabulated enthalpies (of metal halides, carbonyls and RuO₄), all four methods put the way from the gaseous precursor to the film too far uphill, by a mean 1.6 to 1.9 eV a molecule (47% to 57% of the mean size). Their spread doesn't show this error, and how it's shared among the steps is unknown.", "That check is of clean faces. Among spectators only two values were checked, water's binding among O on Ru and CO's barrier to burning among O on Rh (with 0.44 of a layer, against the measured 0.5), and the mean absolute error was 0.18 eV (20% of the mean size) in rev-vdW-DF2, 0.33 (37%) in r²SCAN+rVV10, 0.18 (21%) in optB88-vdW and 0.27 (30%) in RPBE. These are too few for a pass.", "A lower arrangement may exist. A fragment that is no step's reactant has seldom had such a start.", "Of 161 random states and tops on covered faces, a search twice as long from another seed found one lower by over 0.1 eV for 29 (18%), by 1.12 eV at most, and only a higher one for 25. It found one for 1 of the 2 that had none.", "In 14 random cases with no spin in the narrower cells, VASP's r²SCAN+rVV10 gave the saddles' heights over their two ends within 0.008 eV of this program's on average (1.0% of their mean size), and 0.04 eV at worst."], "outcome": "The top is a saddle that was converged on DFT's forces, with a negative curvature along its mode. DFT relaxations from its two sides gave the structures before and after it. Those could stop at 0.05 eV/Å, so either may be a shelf and no true minimum.", "top_above_the_reactants_eV": {"covered": {"rev-vdW-DF2": 0.34, "r²SCAN+rVV10": 0.4, "optB88-vdW": 0.43, "RPBE": 0.96, "range": "0.62 eV, 116% of their mean size (0.09 eV without RPBE)"}, "clean": {"rev-vdW-DF2": 0.08, "r²SCAN+rVV10": 0.13, "optB88-vdW": 0.09, "RPBE": 0.12}}, "top_above_the_free_molecule_eV": {"covered": {"rev-vdW-DF2": -0.64, "r²SCAN+rVV10": -0.63, "optB88-vdW": -0.68, "RPBE": 0.82, "range": "1.50 eV, 217% of their mean size (0.05 eV without RPBE)", "signs": "differ, but only by RPBE's"}, "clean": {"rev-vdW-DF2": -1.72, "r²SCAN+rVV10": -1.72, "optB88-vdW": -1.75, "RPBE": -0.78}}, "rise_of_the_top_from_the_clean_face_eV": {"rev-vdW-DF2": 1.08, "r²SCAN+rVV10": 1.09, "optB88-vdW": 1.07, "RPBE": 1.6, "range": "0.53 eV, 44% of their mean size (0.02 eV without RPBE)", "signs": "agree"}, "rates": {"about": "By transition-state theory, at kT/h over the highest in free energy of the top and the two sides, with no tunnelling, diffusion or count of equivalent paths. Where two fragments meet, a constant is per site, and is to be multiplied by both coverages. The adsorbate's atoms vibrate harmonically on a rigid slab, with imaginary modes and those under 50 cm⁻¹ raised to that, which understates the entropy of what is loosely bound. They leave out the layer's own vibrations and the entropy of its arrangements. The products apart have no energy here, so no rise to them is counted.", "°C": [200, 300, 400], "forward": {"rev-vdW-DF2_zero_point_change_to_the_top_eV": -0.02, "rev-vdW-DF2_prefactor_over_the_top_at_300_°C_per_s": "2.1e+12", "log10_rate_constant_per_s": {"rev-vdW-DF2": [8.9, 9.5, 10.0], "r²SCAN+rVV10": [8.2, 9.0, 9.5], "optB88-vdW": [7.9, 8.7, 9.2], "RPBE": [2.2, 4.0, 5.3], "range": [6.7, 5.5, 4.7], "range_without_RPBE": [1.0, 0.8, 0.8]}}, "from_the_gas": {"about": "Of an ideal gas that is trapped at every collision, and then either leaves or takes this step, on 15 sites a nm². It assumes a free way to where the path begins, which may be a ready hole in the layer, so the real chance may be orders of magnitude lower.", "collisions_per_site_and_s_at_10_Pa": [7000.0, 6400.0, 5900.0], "log10_chance_per_collision_if_the_way_in_is_free": {"rev-vdW-DF2": [0.0, 0.0, -0.1], "r²SCAN+rVV10": [0.0, 0.0, -0.1], "optB88-vdW": [0.0, 0.0, 0.0], "RPBE": [-13.2, -11.5, -10.3], "range": [13.2, 11.5, 10.3], "range_without_RPBE": [0.0, 0.0, 0.1]}}}, "in_rev-vdW-DF2": {"apart": {"AlCl3*": "Cl to 1 Al; Al to a spectator's I"}, "along_the_path": {"before": {"eV_against_the_top_on_the_structures_mesh": -0.36, "parting_Al1–Cl2_Å": 2.26, "bonded": "Al to 1 Al and 1 Sc; Cl to 1 Sc"}, "top": {"eV_against_the_top_on_the_structures_mesh": 0.0, "parting_Al1–Cl2_Å": 3.13, "bonded": "Al to 1 Al and 1 Sc; Cl to 1 Al and 1 Sc; Al to a spectator's I"}, "after": {"eV_against_the_top_on_the_structures_mesh": 0.0, "parting_Al1–Cl2_Å": 3.26, "bonded": "Al to 1 Al and 1 Sc; Cl to 1 Al and 1 Sc; Al to a spectator's I"}}, "at_the_top": {"bonds_to_the_slab_Å": {"Al1–Al(s)": [2.71], "Al1–Sc(s)": [3.23], "Cl2–Sc(s)": [2.48], "Cl2–Al(s)": [2.6]}, "own_bonds_Å": {"Al1–Cl3": 2.14, "Al1–Cl4": 2.15}, "bader_charge_e": -0.89, "bader_charges_e": {"Al1": 1.49, "Cl2": -0.76, "Cl3": -0.81, "Cl4": -0.81}, "work_function_eV": {"the_layer_alone": 4.58, "with_it": 5.09}, "wavenumbers_cm-1": "23 46 59 85 92 97 127 150 186 236 424 494", "to_the_nearest_spectators_Å": ["Al1–I(l) 2.84", "Cl2–I(l) 3.47", "Cl2–I(l) 3.58"], "structure_Å": "Al1 0.00 0.00 2.41; Cl2 2.69 -1.53 1.95; Cl3 -0.47 -1.58 3.78; Cl4 1.18 1.55 3.32; Sc(s) 1.93 -0.42 -0.14; Al(s) -0.89 -0.48 -0.10; Al(s) 3.49 -2.87 -0.14; I(l) -2.58 1.17 2.49; I(l) 0.93 -4.52 2.20; I(l) 6.25 -1.38 2.19"}}, "notes": ["AlCl3* is bound differently on the clean face (Al to 2 Al and 1 Sc; Cl to 1 Al and 1 Sc; Cl to 1 Sc), so the two faces' values are of unlike states."], "doubts": ["The barrier to getting through the layer from the gas has no estimate here, and may be what limits this step.", "Some of these results are doubtful; see the notes after them."], "notes_on_the_results": {"doubts": ["On a rigid slab the saddle has no imaginary mode, so its lowest one is left out of the rates."]}, "run_times": ["a search for a fragment's layers with the learned potential PET-MAD (76 atoms): 1,589 s on 16 vCPUs (AMD EPYC).", "anneals by molecular dynamics, and relaxations with a learned potential, and not DFT (70 atoms): 92 s on one shared H100.", "relaxations with a learned potential, and not DFT (70 atoms): 1 s on one shared H100.", "rev-vdW-DF2 relaxation of a slab in our DFT code, 5 runs (70 atoms): 42 to 80 s each on 16 vCPUs (AMD EPYC, Intel Xeon).", "rev-vdW-DF2 single point on a slab in our DFT code, with a search for lower electronic states, 4 runs (70 to 74 atoms): 21 to 315 s each on 16 vCPUs (AMD EPYC, Intel Xeon).", "a search for a fragment's poses with the learned potential PET-MAD (68 atoms): 628 s on 16 vCPUs (AMD EPYC).", "a search for a step's saddles with the learned potential PET-MAD, 2 runs (68 to 74 atoms): 484 to 1,430 s each on 16 vCPUs (AMD EPYC, Intel Xeon).", "a search for a fragment's poses among spectators with the learned potential PET-MAD (74 atoms): 683 s on 16 vCPUs (AMD EPYC).", "rev-vdW-DF2 search for a saddle and its ends in our DFT code, with the learned potential PET-MAD choosing the steps (74 atoms): 415 s on 16 vCPUs (AMD EPYC).", "r²SCAN+rVV10 single point on a slab in our DFT code, with a search for lower electronic states, 2 runs (70 to 74 atoms): 75 to 138 s each on 16 vCPUs (AMD EPYC, Intel Xeon).", "optB88-vdW single point on a slab in our DFT code, with a search for lower electronic states, 2 runs (70 to 74 atoms): 25 to 37 s each on 16 vCPUs (AMD EPYC).", "RPBE single point on a slab in our DFT code, with a search for lower electronic states, 2 runs (70 to 74 atoms): 24 to 30 s each on 16 vCPUs (AMD EPYC, Intel Xeon).", "rev-vdW-DF2 force constants of an adsorbate by finite differences in our DFT code (74 atoms): 180 s on 16 vCPUs (AMD EPYC)."]}